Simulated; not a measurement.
{"formula": "Zr3Au2Ga4", "space_group": "C2/m", "property": "electric field gradients and quadrupole couplings", "method": {"name": "r²SCAN", "program": "dft", "known_error": "These runs use's own PAW data, which differ from the ground state's."}, "notes": ["The gradients are for atoms at rest. Vzz is the tensor's principal value of largest size. A coupling is the size of eQVzz/h, for the isotope's tabulated quadrupole moment Q (Stone, IAEA, INDC(NDS)-0833, 2021). A site's number counts its element's sites in the structure's order.", "Spin–orbit coupling is left out, which can move the gradients at and beside Au. In our tests it moved some heavy elements' by next to nothing, and Bi's in Bi₂Se₃ by over half."], "structure": {"cell": {"a": 10, "b": 4.369, "c": 8.238, "beta": 115.41}, "sites": [["Zr", "2a", 0, 0, 0], ["Zr", "4i", 0.3443, 0, 0.3232], ["Au", "4i", 0.3653, 0, 0.7028], ["Ga", "4i", 0.0684, 0, 0.4013], ["Ga", "4i", 0.2775, 0, 0.9468]], "relaxed_in": "r²SCAN", "starting_structure": "a calculated one from the Alexandria database"}, "values": {"sites": {"Zr1": {"Vzz_1e21_V_per_m2": -9.09, "asymmetry": 0.06, "isotope": "91Zr", "quadrupole_coupling_size_MHz": 38.7, "highest_NQR_line_MHz": 11.6}, "Zr2": {"Vzz_1e21_V_per_m2": -8.13, "asymmetry": 0.18, "isotope": "91Zr", "quadrupole_coupling_size_MHz": 34.6, "highest_NQR_line_MHz": 10.3}, "Au": {"Vzz_1e21_V_per_m2": 13.6, "asymmetry": 0.04, "Vzz_axis": "at 79° to its shortest bond (to Ga)", "isotope": "197Au", "quadrupole_coupling_size_MHz": 179, "highest_NQR_line_MHz": 89.6}, "Ga1": {"Vzz_1e21_V_per_m2": 7.33, "asymmetry": 0.74, "isotope": "69Ga", "quadrupole_coupling_size_MHz": 30.3, "highest_NQR_line_MHz": 16.5}, "Ga2": {"Vzz_1e21_V_per_m2": -4.31, "asymmetry": 0.46, "isotope": "69Ga", "quadrupole_coupling_size_MHz": 17.8, "highest_NQR_line_MHz": 9.23}}}, "ground_state": {"method": "r²SCAN", "program": "dft", "energy_above_hull_meV_per_atom": 46, "magnetic_order": "none"}, "notes_on_the_results": {"notes": ["By Löwdin's projections in the DFT code, Au's d orbitals hold 9.51 electrons, and dxy + dx²−y² − (dxz + dyz)/2 − dz² is −0.08, with z along the axis of Vzz. These counts move charge from anions to cations, so they compare only between sites with like neighbours, and to about 0.03 electron. A positive imbalance makes Vzz more positive, but uneven p orbitals, which aren't counted, often outweigh it.", "The gradient at Au is less sure than the known error says. Those of linear gold(I) were 11 to 38% too small, and those of square-planar gold(III) up to 1.9 mm/s off, most of all where the measured one is near zero.", "At Zr1, Zr2, Ga1 and Ga2, a coarser mesh of k-points may change the gradient by up to a quarter, or by 0.04 × 10²¹ V/m² where it is small."]}, "run_times": {"this_property": ["r²SCAN single point with electric field gradients (9 atoms, 2,673 k-points): 40 s on 16 vCPUs (Intel Xeon).", "r²SCAN single point with electric field gradients on a coarser k-mesh as a check (9 atoms, 1,344 k-points): 57 s on 4 vCPUs (Intel Xeon).", "r²SCAN single point (9 atoms, 576 k-points): 19 s on 16 vCPUs (AMD EPYC).", "Together these used 20 vCPU-minutes."]}}